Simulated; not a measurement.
{"series": "Guests making the same hops into vacancies of amorphous Mo₂C: hop 4, between sites of Mo", "what_changes": "the guest", "about": "These values are gathered from the members' own records, and the series may have further members that aren't given here. A pair of members is compared in the methods that have both. The methods disagree on it if two put it in opposite orders, each by more than any stated margin, and it's otherwise too close to tell if one is within that margin. Signs are counted likewise. A percentage is null where the mean size is within the margin. Agreement between methods doesn't show that they're right.", "quantities": [{"quantity": "the energy of putting the guest on that site, against both elements, in eV", "methods_and_checks": ["Plane-wave PAW DFT, on paths that a learned potential proposed, in cells of 100 to 120 atoms that learned potentials quenched. The other methods are single points on them, and PBEsol's and RPBE's are scaled to their own volumes. This sort of host hasn't been checked. In metallic glasses, changes between guests in the main method's mean activation over the host's own atom missed those in measured activation energies of diffusion by 105% of their size. Sites differ, and one guest's barriers in one host scatter by a median 60% of their mean."], "members": [{"member": "Li", "r²SCAN": 0.42, "PBEsol": 0.56, "RPBE": 0.44}, {"member": "Be", "r²SCAN": 0.28, "PBEsol": 0.29, "RPBE": 0.22}, {"member": "B", "r²SCAN": 0.51, "PBEsol": 0.42, "RPBE": 0.44}, {"member": "Na", "r²SCAN": 2.41, "PBEsol": 2.73, "RPBE": 2.65}, {"member": "Mg", "r²SCAN": 0.58, "PBEsol": 0.78, "RPBE": 0.69}, {"member": "Al", "r²SCAN": -0.33, "PBEsol": -0.21, "RPBE": -0.25}, {"member": "Si", "r²SCAN": -0.21, "PBEsol": -0.46, "RPBE": -0.26}, {"member": "P", "r²SCAN": -0.73, "PBEsol": -0.97, "RPBE": -0.66}, {"member": "K", "r²SCAN": 5.48, "PBEsol": 5.55, "RPBE": 5.8}, {"member": "Ti", "r²SCAN": -1.3, "PBEsol": -1.16, "RPBE": -1.1}, {"member": "V", "r²SCAN": -0.82, "PBEsol": -0.7, "RPBE": -0.71}, {"member": "Cr"}, {"member": "Mn"}, {"member": "Fe"}, {"member": "Ni"}, {"member": "Cu", "r²SCAN": 0.82, "PBEsol": 0.86, "RPBE": 0.82}, {"member": "Zn", "r²SCAN": 0.56, "PBEsol": 0.65, "RPBE": 0.66}, {"member": "Ga", "r²SCAN": 0.24, "PBEsol": 0.23, "RPBE": 0.33}, {"member": "Ge", "r²SCAN": 0.41, "PBEsol": 0.17, "RPBE": 0.39}, {"member": "Y", "r²SCAN": 1.07, "PBEsol": 1.11, "RPBE": 1.16}, {"member": "Zr", "r²SCAN": -0.46, "PBEsol": -0.37, "RPBE": -0.34}, {"member": "Nb", "r²SCAN": -0.55, "PBEsol": -0.44, "RPBE": -0.45}, {"member": "Ru", "r²SCAN": 0.4, "PBEsol": 0.4, "RPBE": 0.37}, {"member": "Rh", "r²SCAN": 0.21, "PBEsol": 0.19, "RPBE": 0.2}, {"member": "Pd", "r²SCAN": 0.69, "PBEsol": 0.61, "RPBE": 0.67}, {"member": "Ag", "r²SCAN": 2.01, "PBEsol": 1.94, "RPBE": 2.02}, {"member": "In", "r²SCAN": 1.59, "PBEsol": 1.7, "RPBE": 1.84}, {"member": "Sn", "r²SCAN": 1.53, "PBEsol": 1.53, "RPBE": 1.62}, {"member": "Sb", "r²SCAN": 1.85, "PBEsol": 1.66, "RPBE": 1.82}, {"member": "La", "r²SCAN": 2.83, "PBEsol": 2.68, "RPBE": 2.77}, {"member": "Ta", "r²SCAN": -0.6, "PBEsol": -0.49, "RPBE": -0.49}, {"member": "W", "r²SCAN": 0.18, "PBEsol": 0.15, "RPBE": 0.16}, {"member": "Re", "r²SCAN": 0.36, "PBEsol": 0.35, "RPBE": 0.34}, {"member": "Ir", "r²SCAN": 0.24, "PBEsol": 0.23, "RPBE": 0.22}, {"member": "Pt", "r²SCAN": 0.3, "PBEsol": 0.28, "RPBE": 0.31}, {"member": "Au", "r²SCAN": 1.55, "PBEsol": 1.47, "RPBE": 1.55}, {"member": "Bi", "r²SCAN": 3.4, "PBEsol": 3.2, "RPBE": 3.34}]}, {"quantity": "the guest's binding to the vacancy, positive where they attract, in eV", "methods_and_checks": ["Plane-wave PAW DFT, on paths that a learned potential proposed, in cells of 100 to 120 atoms that learned potentials quenched. The other methods are single points on them, and PBEsol's and RPBE's are scaled to their own volumes. This sort of host hasn't been checked. In metallic glasses, changes between guests in the main method's mean activation over the host's own atom missed those in measured activation energies of diffusion by 105% of their size. Sites differ, and one guest's barriers in one host scatter by a median 60% of their mean."], "members": [{"member": "Li", "note": "The pair falls from its start with hardly any barrier, so that is no resting place."}, {"member": "Be", "r²SCAN": 0.18, "PBEsol": 0.16, "RPBE": 0.18}, {"member": "B", "note": "Its record lists a doubt.", "r²SCAN": 0.26, "PBEsol": 0.21, "RPBE": 0.26}, {"member": "Na", "r²SCAN": 0.34, "PBEsol": 0.35, "RPBE": 0.42}, {"member": "Mg", "r²SCAN": 0.21, "PBEsol": 0.28, "RPBE": 0.28}, {"member": "Al", "r²SCAN": 0.07, "PBEsol": 0.16, "RPBE": 0.14}, {"member": "Si", "r²SCAN": 0.15, "PBEsol": 0.06, "RPBE": 0.14}, {"member": "P", "r²SCAN": 0.1, "RPBE": 0.09}, {"member": "K", "note": "The guest's places with and without the vacancy are 2.6 Å apart, so the difference between two sites would count as binding."}, {"member": "Ti", "r²SCAN": 0.0, "RPBE": 0.03}, {"member": "V", "r²SCAN": -0.15, "PBEsol": -0.14, "RPBE": -0.13}, {"member": "Cr"}, {"member": "Mn"}, {"member": "Fe"}, {"member": "Ni"}, {"member": "Cu", "note": "The pair falls from its start with hardly any barrier, so that is no resting place."}, {"member": "Zn", "r²SCAN": 0.08, "PBEsol": 0.1, "RPBE": 0.14}, {"member": "Ga", "r²SCAN": 0.16, "PBEsol": 0.15, "RPBE": 0.19}, {"member": "Ge", "r²SCAN": 0.2, "PBEsol": 0.11, "RPBE": 0.19}, {"member": "Y", "r²SCAN": 0.86, "PBEsol": 0.88, "RPBE": 0.88}, {"member": "Zr", "r²SCAN": 0.46, "PBEsol": 0.46, "RPBE": 0.46}, {"member": "Nb", "r²SCAN": 0.14, "PBEsol": 0.13, "RPBE": 0.13}, {"member": "Ru", "r²SCAN": 0.15, "PBEsol": 0.12, "RPBE": 0.19}, {"member": "Rh", "r²SCAN": 0.12, "PBEsol": 0.07, "RPBE": 0.17}, {"member": "Pd", "note": "The pair falls from its start with hardly any barrier, so that is no resting place."}, {"member": "Ag", "r²SCAN": 0.12, "PBEsol": 0.12, "RPBE": 0.18}, {"member": "In", "r²SCAN": 0.36, "PBEsol": 0.38, "RPBE": 0.41}, {"member": "Sn", "r²SCAN": 0.4, "PBEsol": 0.4, "RPBE": 0.43}, {"member": "Sb", "r²SCAN": 0.44, "PBEsol": 0.39, "RPBE": 0.46}, {"member": "La", "r²SCAN": 1.27, "PBEsol": 1.2, "RPBE": 1.21}, {"member": "Ta", "r²SCAN": 0.09, "PBEsol": 0.1, "RPBE": 0.1}, {"member": "W", "r²SCAN": -0.03, "PBEsol": -0.02, "RPBE": -0.03}, {"member": "Re", "r²SCAN": 0.02, "PBEsol": 0.05, "RPBE": 0.04}, {"member": "Ir", "r²SCAN": 0.04, "PBEsol": -0.04, "RPBE": 0.09}, {"member": "Pt", "note": "The pair falls from its start with hardly any barrier, so that is no resting place."}, {"member": "Au", "r²SCAN": 0.08, "PBEsol": 0.06, "RPBE": 0.12}, {"member": "Bi", "r²SCAN": 0.66, "PBEsol": 0.62, "RPBE": 0.67}]}, {"quantity": "the hop's barrier, in eV", "methods_and_checks": ["Plane-wave PAW DFT, on paths that a learned potential proposed, in cells of 100 to 120 atoms that learned potentials quenched. The other methods are single points on them, and PBEsol's and RPBE's are scaled to their own volumes. This sort of host hasn't been checked. In metallic glasses, changes between guests in the main method's mean activation over the host's own atom missed those in measured activation energies of diffusion by 105% of their size. Sites differ, and one guest's barriers in one host scatter by a median 60% of their mean."], "members": [{"member": "Li", "note": "The guest hardly rests at its start, as its path rises by under 0.05 eV, on the band or in the single points."}, {"member": "Be", "note": "From both sites the guest relaxed to within 1 Å of one place, so it makes no hop between them."}, {"member": "B", "note": "Its record lists a doubt.", "r²SCAN": 1.27, "PBEsol": 1.25, "RPBE": 1.2}, {"member": "Na", "r²SCAN": 0.16, "PBEsol": 0.15, "RPBE": 0.14}, {"member": "Mg", "r²SCAN": 0.38, "PBEsol": 0.33, "RPBE": 0.32}, {"member": "Al", "r²SCAN": 0.5, "PBEsol": 0.45, "RPBE": 0.44}, {"member": "Si", "r²SCAN": 1.07, "PBEsol": 0.93, "RPBE": 0.99}, {"member": "P", "r²SCAN": 2.14, "PBEsol": 2.13, "RPBE": 2.0}, {"member": "K", "note": "From both sites the guest relaxed to within 1 Å of one place, so it makes no hop between them."}, {"member": "Ti", "r²SCAN": 0.87, "PBEsol": 0.71, "RPBE": 0.69}, {"member": "V", "r²SCAN": 0.61, "PBEsol": 0.52, "RPBE": 0.46}, {"member": "Cr"}, {"member": "Mn"}, {"member": "Fe"}, {"member": "Ni"}, {"member": "Cu", "note": "The guest hardly rests at its start, as its path rises by under 0.05 eV, on the band or in the single points."}, {"member": "Zn", "r²SCAN": 0.36, "PBEsol": 0.34, "RPBE": 0.33}, {"member": "Ga", "r²SCAN": 0.73, "PBEsol": 0.65, "RPBE": 0.65}, {"member": "Ge", "r²SCAN": 1.35, "PBEsol": 1.21, "RPBE": 1.16}, {"member": "Y", "r²SCAN": 0.56, "PBEsol": 0.57, "RPBE": 0.53}, {"member": "Zr", "r²SCAN": 1.06, "PBEsol": 0.94, "RPBE": 0.92}, {"member": "Nb", "r²SCAN": 1.09, "PBEsol": 0.94, "RPBE": 0.89}, {"member": "Mo", "r²SCAN": 0.75, "PBEsol": 0.71, "RPBE": 0.61}, {"member": "Ru", "r²SCAN": 0.28, "PBEsol": 0.32, "RPBE": 0.26}, {"member": "Rh", "r²SCAN": 0.15, "PBEsol": 0.18, "RPBE": 0.15}, {"member": "Pd", "note": "The guest hardly rests at its start, as its path rises by under 0.05 eV, on the band or in the single points."}, {"member": "Ag", "r²SCAN": 0.25, "PBEsol": 0.24, "RPBE": 0.19}, {"member": "In", "r²SCAN": 0.68, "PBEsol": 0.59, "RPBE": 0.57}, {"member": "Sn", "r²SCAN": 0.91, "PBEsol": 0.81, "RPBE": 0.79}, {"member": "Sb", "r²SCAN": 1.08, "PBEsol": 1.01, "RPBE": 0.99}, {"member": "La", "r²SCAN": 0.15, "PBEsol": 0.25, "RPBE": 0.15}, {"member": "Ta", "r²SCAN": 1.18, "PBEsol": 1.02, "RPBE": 0.97}, {"member": "W", "r²SCAN": 0.87, "PBEsol": 0.82, "RPBE": 0.72}, {"member": "Re", "r²SCAN": 0.53, "PBEsol": 0.59, "RPBE": 0.47}, {"member": "Ir", "r²SCAN": 0.18, "PBEsol": 0.21, "RPBE": 0.18}, {"member": "Pt", "note": "The guest hardly rests at its start, as its path rises by under 0.05 eV, on the band or in the single points."}, {"member": "Au", "r²SCAN": 0.31, "PBEsol": 0.3, "RPBE": 0.24}, {"member": "Bi", "r²SCAN": 0.87, "PBEsol": 0.8, "RPBE": 0.78}]}, {"quantity": "the energy of forming the vacancy beside the guest and making the hop, over that for the host's own atom, in eV", "methods_and_checks": ["Plane-wave PAW DFT, on paths that a learned potential proposed, in cells of 100 to 120 atoms that learned potentials quenched. The other methods are single points on them, and PBEsol's and RPBE's are scaled to their own volumes. This sort of host hasn't been checked. In metallic glasses, changes between guests in the main method's mean activation over the host's own atom missed those in measured activation energies of diffusion by 105% of their size. Sites differ, and one guest's barriers in one host scatter by a median 60% of their mean."], "members": [{"member": "Li", "note": "The guest hardly rests at its start, as its path rises by under 0.05 eV, on the band or in the single points."}, {"member": "Be", "note": "From both sites the guest relaxed to within 1 Å of one place, so it makes no hop between them."}, {"member": "B", "note": "Its record lists a doubt.", "r²SCAN": 0.26, "PBEsol": 0.33, "RPBE": 0.33}, {"member": "Na", "r²SCAN": -0.93, "PBEsol": -0.9, "RPBE": -0.9}, {"member": "Mg", "r²SCAN": -0.58, "PBEsol": -0.66, "RPBE": -0.57}, {"member": "Al", "r²SCAN": -0.32, "PBEsol": -0.41, "RPBE": -0.3}, {"member": "Si", "r²SCAN": 0.16, "PBEsol": 0.17, "RPBE": 0.24}, {"member": "P", "r²SCAN": 1.28, "PBEsol": 1.41, "RPBE": 1.31}, {"member": "K", "note": "From both sites the guest relaxed to within 1 Å of one place, so it makes no hop between them."}, {"member": "Ti", "r²SCAN": 0.11, "RPBE": 0.05}, {"member": "V", "PBEsol": -0.05, "RPBE": -0.02}, {"member": "Cr"}, {"member": "Mn"}, {"member": "Fe"}, {"member": "Ni"}, {"member": "Cu", "note": "The guest hardly rests at its start, as its path rises by under 0.05 eV, on the band or in the single points."}, {"member": "Zn", "r²SCAN": -0.47, "PBEsol": -0.47, "RPBE": -0.41}, {"member": "Ga", "r²SCAN": -0.18, "PBEsol": -0.21, "RPBE": -0.15}, {"member": "Ge", "r²SCAN": 0.4, "PBEsol": 0.39, "RPBE": 0.37}, {"member": "Y", "r²SCAN": -1.05, "PBEsol": -1.02, "RPBE": -0.96}, {"member": "Zr", "r²SCAN": -0.15, "PBEsol": -0.23, "RPBE": -0.15}, {"member": "Nb", "r²SCAN": 0.2, "PBEsol": 0.11, "RPBE": 0.15}, {"member": "Ru", "r²SCAN": -0.63, "PBEsol": -0.51, "RPBE": -0.54}, {"member": "Rh", "r²SCAN": -0.72, "PBEsol": -0.6, "RPBE": -0.63}, {"member": "Pd", "note": "The guest hardly rests at its start, as its path rises by under 0.05 eV, on the band or in the single points."}, {"member": "Ag", "r²SCAN": -0.62, "PBEsol": -0.59, "RPBE": -0.59}, {"member": "In", "r²SCAN": -0.43, "PBEsol": -0.5, "RPBE": -0.45}, {"member": "Sn", "r²SCAN": -0.24, "PBEsol": -0.3, "RPBE": -0.25}, {"member": "Sb", "r²SCAN": -0.11, "PBEsol": -0.09, "RPBE": -0.07}, {"member": "La", "r²SCAN": -1.88, "PBEsol": -1.66, "RPBE": -1.66}, {"member": "Ta", "r²SCAN": 0.34, "PBEsol": 0.22, "RPBE": 0.26}, {"member": "W", "r²SCAN": 0.15, "PBEsol": 0.13, "RPBE": 0.14}, {"member": "Re", "r²SCAN": -0.25, "PBEsol": -0.17, "RPBE": -0.18}, {"member": "Ir", "r²SCAN": -0.62, "PBEsol": -0.45, "RPBE": -0.51}, {"member": "Pt", "note": "The guest hardly rests at its start, as its path rises by under 0.05 eV, on the band or in the single points."}, {"member": "Au", "r²SCAN": -0.52, "PBEsol": -0.47, "RPBE": -0.49}, {"member": "Bi", "r²SCAN": -0.54, "PBEsol": -0.53, "RPBE": -0.5}]}]}